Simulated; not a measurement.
{"formula": "Y3ONSe2", "space_group": "C2/m", "property": "infrared spectrum", "method": {"name": "r²SCAN, from the harmonic vibrations at Γ and the Born charges", "program": "dft", "known_error": "In our tests of r²SCAN on 200 measured infrared and Raman lines of 41 crystals, half of the frequencies were within 1.6% and nine in ten within 7%, soft ones worst, but no intensity was compared with a measurement."}, "notes": ["By symmetry, the optical modes are 14Ag + 7Bg, seen in Raman spectra alone; and 6Au + 12Bu, seen in infrared spectra alone.", "Only a few kinds of bond are examined in naming a mode's motion, so it may also stretch others.", "The lines are at their harmonic, transverse frequencies. Stability away from Γ wasn't calculated. Intensities are areas, averaged over directions and for a mole of the formula as it's written. A relative one has the largest as 100, and is null where symmetry forbids the line. Brackets give the direction of the field that is absorbed. Only the main shares of the kinetic energy are given.", "The remaining notes are on the crystal's structure and ground state.", "The gap in r²SCAN is typically 20 to 30% too narrow, by our tests."], "caution": "Some of these results are doubtful; see the notes after them.", "structure": {"cell": {"a": 15.497, "b": 3.902, "c": 9.721, "beta": 98.17}, "sites": [["Y", "4i", 0.0478, 0, 0.2573], ["Y", "4i", 0.1939, 0, 0.6751], ["Y", "4i", 0.393, 0, 0.0564], ["O", "4i", 0.4622, 0, 0.8627], ["N", "4i", 0.0948, 0, 0.8103], ["Se", "4i", 0.2145, 0, 0.1495], ["Se", "4i", 0.3695, 0, 0.5301]], "relaxed_in": "r²SCAN", "starting_structure": "a calculated one, made by putting other elements into a structure from the Materials Project or the Crystallography Open Database and relaxing it with the learned potential PET-OMat"}, "values": {"infrared_active_lines": 18, "strongest_line_cm-1": 359, "its_intensity_km_per_mol": 1447, "total_intensity_km_per_mol": 5958, "highest_polar_longitudinal_frequency_cm-1": 674, "lines": [{"frequency_cm-1": 63, "symmetry": "Bu (⊥ b)", "relative_intensity": 4, "raman_active": false, "kinetic_energy": "Se 85%"}, {"frequency_cm-1": 73, "symmetry": "Ag", "relative_intensity": null, "raman_active": true, "kinetic_energy": "Y 53%, Se 42%"}, {"frequency_cm-1": 86, "symmetry": "Bg", "relative_intensity": null, "raman_active": true, "kinetic_energy": "Y 52%, Se 47%"}, {"frequency_cm-1": 92, "symmetry": "Bg", "relative_intensity": null, "raman_active": true, "kinetic_energy": "Y 76%, Se 15%"}, {"frequency_cm-1": 92, "symmetry": "Ag", "relative_intensity": null, "raman_active": true, "kinetic_energy": "Se 69%, Y 30%"}, {"frequency_cm-1": 101, "symmetry": "Ag", "relative_intensity": null, "raman_active": true, "kinetic_energy": "Y 57%, Se 41%"}, {"frequency_cm-1": 105, "symmetry": "Au (∥ b)", "relative_intensity": 3, "raman_active": false, "kinetic_energy": "Y 72%, Se 24%"}, {"frequency_cm-1": 126, "symmetry": "Ag", "relative_intensity": null, "raman_active": true, "kinetic_energy": "Y 74%, Se 21%"}, {"frequency_cm-1": 128, "symmetry": "Bu (⊥ b)", "relative_intensity": 4, "raman_active": false, "kinetic_energy": "Y 53%, Se 43%"}, {"frequency_cm-1": 134, "symmetry": "Au (∥ b)", "relative_intensity": 0, "raman_active": false, "kinetic_energy": "Se 81%, Y 18%"}, {"frequency_cm-1": 137, "symmetry": "Bg", "relative_intensity": null, "raman_active": true, "kinetic_energy": "Se 65%, Y 34%"}, {"frequency_cm-1": 145, "symmetry": "Ag", "relative_intensity": null, "raman_active": true, "kinetic_energy": "Y 49%, Se 49%"}, {"frequency_cm-1": 146, "symmetry": "Bu (⊥ b)", "relative_intensity": 3, "raman_active": false, "kinetic_energy": "Y 55%, Se 44%"}, {"frequency_cm-1": 155, "symmetry": "Bg", "relative_intensity": null, "raman_active": true, "kinetic_energy": "Y 68%, Se 31%"}, {"frequency_cm-1": 163, "symmetry": "Au (∥ b)", "relative_intensity": 0, "raman_active": false, "kinetic_energy": "Y 73%, Se 26%"}, {"frequency_cm-1": 169, "symmetry": "Bu (⊥ b)", "relative_intensity": 3, "raman_active": false, "kinetic_energy": "Se 55%, Y 43%"}, {"frequency_cm-1": 174, "symmetry": "Ag", "relative_intensity": null, "raman_active": true, "kinetic_energy": "Se 59%, Y 40%"}, {"frequency_cm-1": 174, "symmetry": "Au (∥ b)", "relative_intensity": 21, "raman_active": false, "kinetic_energy": "Y 66%, Se 34%"}, {"frequency_cm-1": 177, "symmetry": "Bg", "relative_intensity": null, "raman_active": true, "kinetic_energy": "Y 59%, Se 41%"}, {"frequency_cm-1": 178, "symmetry": "Bu (⊥ b)", "relative_intensity": 13, "raman_active": false, "kinetic_energy": "Y 74%, Se 24%"}, {"frequency_cm-1": 181, "symmetry": "Ag", "relative_intensity": null, "raman_active": true, "kinetic_energy": "Se 84%, Y 16%"}, {"frequency_cm-1": 186, "symmetry": "Bu (⊥ b)", "relative_intensity": 8, "raman_active": false, "kinetic_energy": "Se 53%, Y 46%"}, {"frequency_cm-1": 204, "symmetry": "Ag", "relative_intensity": null, "raman_active": true, "kinetic_energy": "Y 69%, Se 28%"}, {"frequency_cm-1": 219, "symmetry": "Bu (⊥ b)", "relative_intensity": 17, "raman_active": false, "kinetic_energy": "Y 79%, Se 18%"}, {"frequency_cm-1": 236, "symmetry": "Ag", "relative_intensity": null, "raman_active": true, "kinetic_energy": "Y 97%"}, {"frequency_cm-1": 247, "symmetry": "Ag", "relative_intensity": null, "raman_active": true, "kinetic_energy": "Y 96%"}, {"frequency_cm-1": 259, "symmetry": "Bu (⊥ b)", "relative_intensity": 3, "raman_active": false, "kinetic_energy": "Y 92%"}, {"frequency_cm-1": 327, "symmetry": "Bg", "relative_intensity": null, "raman_active": true, "kinetic_energy": "O 66%, N 24%", "motion": "stretches Y–O"}, {"frequency_cm-1": 359, "symmetry": "Au (∥ b)", "relative_intensity": 100, "raman_active": false, "kinetic_energy": "O 58%, N 31%", "motion": "stretches Y–O"}, {"frequency_cm-1": 369, "symmetry": "Bu (⊥ b)", "relative_intensity": 4, "raman_active": false, "kinetic_energy": "O 75%, N 17%", "motion": "stretches Y–O"}, {"frequency_cm-1": 392, "symmetry": "Ag", "relative_intensity": null, "raman_active": true, "kinetic_energy": "O 88%", "motion": "stretches Y–O"}, {"frequency_cm-1": 423, "symmetry": "Ag", "relative_intensity": null, "raman_active": true, "kinetic_energy": "O 49%, N 46%"}, {"frequency_cm-1": 427, "symmetry": "Au (∥ b)", "relative_intensity": 6, "raman_active": false, "kinetic_energy": "N 63%, O 36%", "motion": "stretches Y–N"}, {"frequency_cm-1": 430, "symmetry": "Bg", "relative_intensity": null, "raman_active": true, "kinetic_energy": "N 71%, O 27%", "motion": "stretches Y–N"}, {"frequency_cm-1": 430, "symmetry": "Bu (⊥ b)", "relative_intensity": 85, "raman_active": false, "kinetic_energy": "O 68%, N 21%", "motion": "stretches Y–O"}, {"frequency_cm-1": 475, "symmetry": "Bu (⊥ b)", "relative_intensity": 77, "raman_active": false, "kinetic_energy": "N 64%, O 27%", "motion": "stretches Y–N"}, {"frequency_cm-1": 525, "symmetry": "Ag", "relative_intensity": null, "raman_active": true, "kinetic_energy": "O 53%, N 40%", "motion": "stretches Y–O and Y–N"}, {"frequency_cm-1": 610, "symmetry": "Ag", "relative_intensity": null, "raman_active": true, "kinetic_energy": "N 91%", "motion": "stretches Y–N"}, {"frequency_cm-1": 613, "symmetry": "Bu (⊥ b)", "relative_intensity": 60, "raman_active": false, "kinetic_energy": "N 88%", "motion": "stretches Y–N"}]}, "ground_state": {"method": "r²SCAN", "program": "dft", "energy_above_hull_meV_per_atom": 2, "magnetic_order": "none"}, "notes_on_the_results": {"notes": ["The second strongest line, at 430 cm⁻¹, is 85% as strong as the strongest, so a small error could make them change places.", "The Born charges, as means over directions and each element's atoms, are 3.69 for Y, −2.84 for O, −3.53 for N and −2.36 for Se. A line's dipole needn't follow from the mean Born charges, since their principal values run from 2.74 to 4.99 for Y, from −4.34 to −2.98 for N and from −2.84 to −1.68 for Se."]}, "run_times": {"this_property": ["r²SCAN DFPT Γ-point phonons, permittivity and Born charges with their ground state (14 atoms, 60 k-points, further k-points of its own for the field's response): 76 s on 16 vCPUs (AMD EPYC)."]}}